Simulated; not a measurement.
{"formula": "Na2Ga2GeS6", "space_group": "Fdd2", "property": "relaxed structure and ground state", "method": {"name": "revPBE+D3", "program": "dft", "in_general": "The crystal is relaxed with density functional theory in a plane-wave PAW code, using revPBE+D3, with spin. That is revPBE, a GGA functional, with the D3(BJ) correction for dispersion forces. DFT starts from a learned potential's guess (PET-MAD or PET-OMat) where that lies near the starting structure, and from the starting structure too where the guess goes far. A few collinear magnetic orders are tried wherever a moment survives, and the relaxation keeps the starting symmetry unless such an order lowers it. All this is at 0 K, for perfectly ordered crystals, without zero-point energy, spin–orbit coupling or a Hubbard U."}, "structure": {"cell": {"a": 12.565, "b": 22.222, "c": 7.127}, "sites": [["Na", "16b", 0.0829, 0.2046, 0], ["Ga", "16b", 0.1105, 0.1164, 0.5384], ["Ge", "8a", 0, 0, 0.2423], ["S", "16b", 0.0456, 0.4216, 0.5674], ["S", "16b", 0.0616, 0.3579, 0.0771], ["S", "16b", 0.1098, 0.2708, 0.6724]], "relaxed_in": "revPBE+D3", "starting_structure": "a measured one from the Crystallography Open Database", "before_relaxation": {"space_group": "Fdd2", "cell": {"a": 12.405, "b": 22.73, "c": 7.274}, "sites": [["Na", "16b", 0.0814, 0.2052, 0], ["Ga", "16b", 0.1151, 0.1153, 0.5307], ["Ge", "8a", 0, 0, 0.259], ["S", "16b", 0.0478, 0.4241, 0.5792], ["S", "16b", 0.0608, 0.3635, 0.0667], ["S", "16b", 0.1069, 0.2725, 0.6837]]}}, "values": {"volume_Å3_per_atom": 22.61, "density_g_per_cm3": 3.01, "formation_energy_eV_per_atom": -0.875, "band_gap_eV": 2.85, "least_direct_gap_eV": 2.85, "magnetic_order": "none"}, "measured": ["Measured at an unlisted temperature: a = 12.405 Å, b = 22.730 Å and c = 7.274 Å (Yohannan and Vidyasagar, Journal of Solid State Chemistry, 2016; COD 1561497). The relaxed volume is 3.0% smaller. In the measured cell, the relaxed fractional coordinates put every atom within 0.16 Å of its measured place."], "notes_on_the_results": {"notes": ["Relaxed Na₂Ga₂GeS₆: space group Fdd2, 22 atoms in the primitive cell, 22.61 Å³ per atom, 3.01 g/cm³", "Neighbours: Na has 6 S (4 at 2.77 to 2.83 and 2 at 3.27 to 3.46 Å) [1 more S at 3.78 Å]. Ga has 4 S at 2.25 to 2.32 Å [GaS₄ tetrahedron, angles 99 to 116°]. Ge has 4 S (2 at 2.22 and 2 at 2.23 Å) [GeS₄ tetrahedron]. S1 has 1 Ge at 2.22 Å, 1 Ga at 2.32 Å (Ge–S–Ga 100°) and 2 Na at 2.83 and 3.27 Å. S2 has 2 Ga at 2.25 and 2.29 Å (106° apart) and 2 Na at 2.81 and 3.46 Å. S3 has 1 Ge at 2.23 Å, 1 Ga at 2.31 Å (Ge–S–Ga 106°) and 2 Na at 2.77 and 2.78 Å. The shortest Ga–Ge distance is 3.46 Å, Ga–Ga 3.63 Å and Na–Ga 3.81 Å.", "Formation energy: −0.875 eV per atom, from bcc Na (space group Im-3m), α-Ga (space group Cmce), Ge (space group Fd-3m) and orthorhombic S₈ (space group Fddd).", "Magnetism: no moments survive from a start with parallel spins.", "Band gap (revPBE+D3): 2.85 eV, direct, at Γ."]}, "run_times": {"this_calculation": ["revPBE+D3 single point, 2 runs (22 atoms): 19 s (21 k-points, spin-polarised) and 19 s (81 k-points) on 4 vCPUs (AMD EPYC).", "revPBE+D3 relaxation (22 atoms, 21 k-points, 8 steps): 28 s on 4 vCPUs (AMD EPYC).", "revPBE+D3 single point with band energies, 2 runs (22 atoms, 20 k-points): 9 s (bands at 4 k-points) and 19 s (bands at 32 k-points) on 4 vCPUs (AMD EPYC).", "s-dftd3, D3 dispersion energies at several volumes (22 atoms): 1 s on 4 vCPUs (Intel Xeon).", "Together these used 6.3 vCPU-minutes."]}}